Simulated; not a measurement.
{"subject": "Segregation of Al in place of Si to the coincidence interface of Si-terminated NiSi2(111) with Ti-terminated TiN(111)", "series": ["Guests in place of Si at the coincidence interface of Si-terminated NiSi2(111) with Ti-terminated TiN(111), in which the guest changes", "Al in place of Si at the interfaces of NiSi2 (fluorite), in which the other material or the faces that meet changes"], "method": "Plane-wave PAW r²SCAN, at a cutoff of 510 eV, with no spin–orbit coupling, zero-point energy or entropy. The periodic cell has 189 sites and one guest for every 0.88 nm² of the interface, 10.1 Å from its images. Its size is fixed, and its second interface, whose atoms are held, is 16.0 Å away across the NiSi2. The learned potential PET-MAD proposed forms at the interface from 47 starts. r²SCAN relaxed 6 of those forms, mostly the likeliest to be lowest. The perfect crystal, in a cell of 96 sites, was searched likewise. Throughout, the perfect crystal included, the guest replaces one Si atom. It may prefer another sort of site, which isn't compared here. A guest beside a vacancy wasn't tried, and a large one may lie lower there. Nor was it tried on the sites of the TiN or inside that, where it may lie lower. Relaxations ran to 0.015 eV/Å, looser than the program's default, on 4 k-points with a Gaussian smearing of 0.25 eV. Each energy is a single point on 27 k-points, at a smearing of 0.15 eV, with a search for lower electronic states, extrapolated to no smearing. In those the program solves a few k-points and interpolates to the rest, which isn't its default, and the search's trials take a coarser mesh. The other cells' meshes are about as dense. The other methods are such single points on r²SCAN's lowest structures, scaled to their own volume of NiSi2: PBEsol (480 eV, lengths × 1.0007) and RPBE (480 eV, lengths × 1.0174). Neighbours are an element's atoms up to 1.25 times as far as its nearest. A segregation energy is a form's energy less that of the guest's lowest form in the perfect crystal, so a negative one means that the interface binds it. Whether the guest would dissolve or precipitate isn't tested.", "known_errors": "In our tests on 6 cases at interfaces, twice the area moved the lowest segregation energy by 0.04 eV on average (8% of the mean size, and at most 0.11 eV), and the change in the work of separation by 0.07 eV on average (8% of the mean size, and at most 0.18 eV). Harder searches on other potentials found a form over 0.05 eV lower, in the bulk or at the interface, in none of 20 random cases, and on the faces in 4 of 20. None of those tests had a compound wire or SiO2. ", "lab_check": "Too few measurements could be compared to pass or fail our segregation energies at interfaces. Against the only one, a loosely measured enthalpy at Al's interface with Al₂O₃, r²SCAN bound the guest too weakly, by 57% of the measured size.", "clean_interface": {"method": "r²SCAN", "surface_cells_of_wire_and_partner": [7, 12], "angle_between_their_shortest_lattice_vectors_deg": 10.9, "wire_strain_percent": 0, "partner_principal_strains_percent": [-2.8, -2.8], "wire_thickness_A": 16.0, "partner_thickness_A": 9.5, "wire_atoms_in_a_full_layer": 21, "wire_atoms_added_at_the_interface": 0, "wires_outer_layers": [{"atoms": 21, "spacing_from_the_partners_first_layer_A": 2.79}], "pairs_across_the_interface": {"Ni-N": {"shortest_A": 3.99}, "Ni-Ti": {"shortest_A": 2.99, "within_3.41_A": {"pairs_per_nm2": 13.7, "mean_A": 3.09}}, "Si-N": {"shortest_A": 3.36}, "Si-Ti": {"shortest_A": 2.43, "within_3.25_A": {"pairs_per_nm2": 27.3, "mean_A": 2.75}}}, "a_layer_of_the_wire": "It has 3 planes, over which its values are means. The outermost plane is 2.09 Å from the partner's first layer.", "work_of_separation_J_m2": 3.46, "work_of_adhesion_against_a_perfect_face_J_m2": 3.46, "work_of_parting_one_layer_within_the_wire_J_m2": 2.17, "found_by": "learned potentials' searches over translations and the number of the wire's formula units, with the lowest forms relaxed in r²SCAN. The orientation and termination were chosen, and the interface was kept sharp."}, "in_the_perfect_crystal": [{"form": "in place of Si", "r²SCAN": {"site_without_the_guest": {"neighbours": "4 Ni at a mean 2.33 Å and 6 Si at a mean 2.69 Å", "Voronoi_volume_A3": 14.0}, "guest_to_neighbours_A": {"Ni": [2.39, 2.39, 2.39, 2.39], "Si": [2.68, 2.68, 2.68, 2.68, 2.68, 2.68]}, "guest_Voronoi_volume_A3": 14.3, "largest_move_of_the_host_A": 0.06, "guest_Bader_charge_e": 2.2}}], "at_the_interface": [{"form": "in place of Si, 2.6 Å from the plane", "such_places_per_nm2": 3.41, "r²SCAN": {"site_without_the_guest": {"neighbours": "4 Ni at a mean 2.33 Å and 6 Si at a mean 2.69 Å", "Voronoi_volume_A3": 13.8}, "guest_to_neighbours_A": {"Ni": [2.38, 2.38, 2.42, 2.43], "Si": [2.61, 2.64, 2.66, 2.69, 2.7, 2.75]}, "guest_Voronoi_volume_A3": 14.2, "largest_move_of_the_host_A": 0.09, "guest_Bader_charge_e": 2.18, "segregation_energy_eV": 0.24}}, {"form": "in place of Si, 2.7 Å from the plane (the tightest site)", "such_places_per_nm2": 3.41, "r²SCAN": {"site_without_the_guest": {"neighbours": "4 Ni at a mean 2.33 Å and 6 Si at a mean 2.66 Å", "Voronoi_volume_A3": 13.6}, "guest_to_neighbours_A": {"Ni": [2.33, 2.38, 2.4, 2.49], "Si": [2.49, 2.62, 2.65, 2.7, 2.72, 2.72]}, "guest_Voronoi_volume_A3": 14.0, "largest_move_of_the_host_A": 0.13, "guest_Bader_charge_e": 2.21, "segregation_energy_eV": 0.28}}, {"form": "in place of Si, 2.4 Å from the plane", "such_places_per_nm2": 1.14, "r²SCAN": {"site_without_the_guest": {"neighbours": "3 Ni at a mean 2.35 Å, 3 Si at a mean 2.48 Å and 3 Ti at a mean 2.69 Å", "Voronoi_volume_A3": 13.8}, "guest_off_that_site_A": 1.41, "guest_to_neighbours_A": {"Ni": [2.39, 2.39, 2.39, 2.51], "Si": [2.73, 2.73, 2.73, 2.74, 2.74, 2.74]}, "guest_Voronoi_volume_A3": 14.9, "largest_move_of_the_host_A": 0.09, "guest_Bader_charge_e": 2.14, "segregation_energy_eV": 0.68}}, {"form": "in place of Si, 1.1 Å from the plane", "such_places_per_nm2": 3.41, "r²SCAN": {"site_without_the_guest": {"neighbours": "3 Ni at a mean 2.36 Å, 2 Ti at a mean 2.62 Å and 3 Si at a mean 2.56 Å", "Voronoi_volume_A3": 14.3}, "guest_to_neighbours_A": {"Ni": [2.25, 2.46, 2.53], "Si": [2.49, 2.5, 2.65], "Ti": [2.5, 2.87]}, "guest_Voronoi_volume_A3": 14.9, "largest_move_of_the_host_A": 0.09, "guest_Bader_charge_e": 1.22, "segregation_energy_eV": 0.99}}, {"form": "in place of Si, 1.1 Å from the plane", "such_places_per_nm2": 3.41, "r²SCAN": {"site_without_the_guest": {"neighbours": "3 Ni at a mean 2.31 Å, 3 Ti at a mean 2.76 Å and 3 Si at a mean 2.67 Å", "Voronoi_volume_A3": 14.0}, "guest_to_neighbours_A": {"Ni": [2.35, 2.37, 2.37], "Si": [2.59, 2.63, 2.7], "Ti": [2.59, 2.71, 3.11]}, "guest_Voronoi_volume_A3": 14.6, "largest_move_of_the_host_A": 0.09, "guest_Bader_charge_e": 1.07, "segregation_energy_eV": 1.14}}, {"form": "in place of Si, 1.1 Å from the plane (the roomiest site)", "such_places_per_nm2": 1.14, "r²SCAN": {"site_without_the_guest": {"neighbours": "3 Ni at a mean 2.34 Å, 3 Ti at a mean 2.68 Å and 3 Si at a mean 2.74 Å", "Voronoi_volume_A3": 14.9}, "guest_to_neighbours_A": {"Ni": [2.4, 2.4, 2.4], "Si": [2.7, 2.7, 2.7], "Ti": [2.75, 2.76, 2.76]}, "guest_Voronoi_volume_A3": 15.5, "largest_move_of_the_host_A": 0.09, "guest_Bader_charge_e": 0.96, "segregation_energy_eV": 1.15}}], "lowest_form": {"segregation_energy_eV": {"r²SCAN": 0.24, "PBEsol": 0.18, "RPBE": 0.12}, "agreement": "The methods agree on the sign. In r²SCAN, PBEsol and RPBE the guest prefers the bulk. They span 0.12 eV, or 50% of the largest."}, "cohesion": {"method": "The cell is parted between its two materials by 13 Å of vacuum, with a dipole correction, and relaxed. The change in the work of separation is the guest's energy on the faces less that in its lowest form at the interface (Rice and Wang's measure), so a positive one strengthens it and a negative one embrittles it. This is ideal brittle parting, with no plasticity, and it matters only as far as the guest gathers there. r²SCAN relaxed 3 forms on the faces, all but one from the potential. The two materials stay joined at the cell's second interface.", "lab_check": "This sort missed its lab check, of the sign of a guest's effect on adhesion. With the guest in the lowest form that counted on either face, r²SCAN (in some cases r²SCAN+rVV10) had the right sign in 12 of 13 cases where it lowers a measured adhesion, and in 6 of 11 where it raises one (3 of 11 before we found values on oxides' faces unsound, and stopped counting them). With the guest kept on the wire's face those were 9 of 13 and 9 of 11. Most of the measurements are loose, and a bare face can be far more reactive than a real one.", "doubts": ["Some of these results are doubtful; see the notes after them."], "with_the_guest_on_the_face_of_the_wire": {"form": "in place of Si, 3.0 Å beneath the outermost plane of the face of NiSi2", "r²SCAN": {"site_without_the_guest": {"neighbours": "4 Ni at a mean 2.32 Å and 6 Si at a mean 2.71 Å", "Voronoi_volume_A3": 14.1}, "guest_to_neighbours_A": {"Ni": [2.36, 2.4, 2.4, 2.4], "Si": [2.68, 2.68, 2.69, 2.69, 2.69, 2.7]}, "guest_Voronoi_volume_A3": 14.4, "largest_move_of_the_host_A": 0.09, "guest_Bader_charge_e": 2.2, "change_in_work_function_eV": 0.02, "segregation_energy_eV": 0.01}, "change_in_work_of_separation_eV_per_guest": {"r²SCAN": -0.22, "PBEsol": -0.19, "RPBE": -0.16}, "at_this_coverage": {"r²SCAN": {"J_m2": -0.04, "percent_of_the_clean_work": -1.2}}, "agreement": "The methods agree on the sign. In r²SCAN, PBEsol and RPBE it lowers the work of this parting, which may not be the easiest. They span 0.06 eV, or 27% of the largest."}, "with_the_guest_on_the_face_of_the_other_material": "No form there counted, so there's no value, though that parting may be the easier one.", "notes_on_the_results": {"doubts": ["In r²SCAN, PBEsol and RPBE, on the faces, the cell without the guest is magnetic, and the guest can change its moments.", "The clean NiSi2 parts more easily within itself, so this isn't where the joint would break, and its own atoms may also gain by staying on the other face."]}}, "structure": {"about": "The lowest form at the interface, relaxed in r²SCAN, in Å, from the guest outwards. The interface is normal to z.", "cell": [[9.52, 3.298, 0.0], [-7.616, 6.596, 0.0], [0.0, 0.0, 25.485]], "atoms": "Al 0.00 0.00 0.00; Ni 1.87 -1.09 0.98; Ni -2.02 -1.14 0.56; Ni 0.01 0.04 -2.42; Ni -0.01 2.25 0.92; Si -1.89 1.00 1.49; Si 1.87 -1.19 -1.44; Si 0.00 2.20 -1.49; Si -0.32 -2.21 1.49; Si 1.94 1.15 1.49; Si -1.89 -1.09 -1.67; Ti -0.27 0.59 3.52; Si 3.75 -0.04 -0.08; Si 1.88 3.29 0.00; Si -1.89 3.29 0.00; Si -1.85 -3.33 -0.10; Si -3.82 0.05 -0.09; Si 0.04 -2.18 -3.15; Si 1.90 1.09 -3.15; Si -1.91 1.12 -3.15; Si 1.91 -3.32 1.60; Ti 0.69 -2.19 3.71; Ni 3.82 2.14 0.55; Ti -2.18 -1.60 3.51; Ti 2.55 -0.03 3.64; Ni -3.73 2.24 0.92; Ni -1.88 3.28 -2.36; Ni 1.88 3.30 -2.35; Ni 3.77 -0.03 -2.40; Ni -1.84 -3.31 -2.41; Ni -3.81 0.06 -2.40; Ni 1.91 -3.29 -2.41; Ni 0.01 -4.49 0.93; Si 0.10 -4.37 -1.44; Si -3.84 -2.21 1.47; Si 3.99 -1.94 1.50; Si -3.86 2.27 -1.45; Si -0.10 4.46 1.50; Si 3.81 2.20 -1.68; Si 0.01 0.02 -4.71; Ti 1.55 2.76 3.54; N -0.62 -1.07 4.76; Ti -3.19 1.12 3.64; Ti -1.25 3.25 3.55; N 1.29 1.12 4.77; N -1.57 1.63 4.77; Si -3.80 -2.19 -3.10; Si 0.02 4.40 -3.14; Si 3.81 -2.23 -3.13; N 2.26 -1.64 4.84; Si -5.54 0.82 1.51; Ti 3.48 -2.79 3.71; Ti -1.23 -4.37 3.64; Ni 5.75 -1.04 0.52; N -3.50 -0.56 4.71; Ni 0.02 -2.17 -5.51; Ni -1.92 1.10 -5.50; Ni 1.93 1.10 -5.50; Si -1.88 3.29 -4.68; Si 1.90 3.29 -4.68; Si -1.86 -3.29 -4.71; Si 3.80 -0.03 -4.70; Si 1.91 -3.30 -4.70; Si -3.82 0.03 -4.70; Si 5.72 -1.08 -1.70; Ti 0.96 -0.53 6.01; N 0.31 3.85 4.77; N 0.31 -3.81 4.84; Ti -1.89 -0.01 5.98; N -2.53 -3.28 4.71; N 4.15 0.54 4.72; Ti -5.12 -1.09 3.53; Ti 0.01 2.20 6.00; Ti 5.43 -0.60 3.52; Si 0.01 2.20 -6.20; Si -1.91 -1.11 -6.25; Si -5.73 1.12 -3.14; Ti -0.96 -2.73 6.00; Si 1.94 -1.11 -6.29; Ti 2.87 1.66 5.98; N -4.45 2.17 4.84; Ni -3.80 -2.20 -5.41; Ni 0.01 4.42 -5.49; Ni 3.84 -2.22 -5.49; Ti 1.91 -3.29 6.04; Ti -2.83 2.74 6.01; Ti 3.84 -1.08 6.00; Ti -6.05 1.69 3.72; N -0.31 0.56 7.28; N 5.11 -2.21 4.77; Ti -3.80 -2.20 5.95; N 0.63 -2.18 7.27; Si 0.01 -4.37 -6.29; Si 3.84 2.20 -6.25; Ti -4.75 0.53 6.00; Si -3.83 2.19 -6.29; N 2.56 0.03 7.27; N -2.22 -1.64 7.27; N 1.59 2.75 7.28; N -6.36 -0.01 4.77; N -3.15 1.08 7.27; Ni -5.74 1.10 -5.49; N -1.25 3.29 7.28; Si -1.92 1.09 -7.82; Si 1.94 1.09 -7.82; Si 0.02 -2.18 -7.84; N 3.53 -2.74 7.27; Si 5.72 -1.08 -6.25; N -1.28 -4.40 7.27; Ti -0.64 -1.07 8.55; Ti 1.28 1.11 8.58; Ni 0.01 2.20 -8.48; Ni -1.92 -1.12 -8.58; Ti -1.57 1.65 8.58; Si -3.80 -2.20 -7.76; Ni 1.95 -1.12 -8.63; N -5.06 -1.11 7.27; Ti 2.24 -1.63 8.50; Si 0.01 4.43 -7.81; Si 3.82 -2.21 -7.83; N 5.41 -0.54 7.27; Ti 6.67 -1.64 5.98; Ti -3.48 -0.55 8.55; Si 0.01 0.01 -9.28; Ti 0.31 -3.85 8.50; Ti 0.32 3.84 8.58; Ti -2.53 -3.30 8.55; Ti 4.14 0.56 8.56; N -6.03 1.63 7.27; Ni 3.86 2.19 -8.59; Ni 0.01 -4.35 -8.63; Ni -3.84 2.19 -8.63; Si -5.72 1.10 -7.83; Ti -7.62 1.09 6.01; Ti -4.42 2.19 8.50; N 0.99 -0.53 9.78; N -1.89 0.00 9.81; Si -1.89 3.30 -9.28; Si 1.91 3.30 -9.28; N 0.01 2.20 9.86; N -0.95 -2.72 9.74; Si -3.79 0.01 -9.43; Si -1.90 -3.30 -9.43; Si 3.81 0.01 -9.43; Ti 5.12 -2.20 8.55; Si 1.91 -3.29 -9.54; N 2.87 1.66 9.81; Ni 5.71 -1.06 -8.58; N 1.91 -3.29 9.65; N 3.84 -1.10 9.74; N -2.85 2.72 9.78; Ti -6.35 -0.02 8.55; N -3.80 -2.20 9.78; N -4.77 0.54 9.74; Si 0.01 2.20 -10.80; Ti 0.68 -2.21 10.78; Ti -0.26 0.52 11.02; Si -1.90 -1.12 -10.92; Ti 2.61 0.02 10.93; Si 1.93 -1.11 -11.02; Ti -2.21 -1.68 11.04; Ti -3.18 1.04 10.93; Ti 1.60 2.80 11.02; Ni -0.02 0.02 -11.51; Ti -1.31 3.28 11.02; Ti 3.47 -2.77 10.78; Si 3.84 2.20 -10.92; Ti -1.31 -4.35 10.93; Si 0.01 -4.38 -11.02; Si -3.81 2.20 -11.02; N 6.66 -1.65 9.81; Ni 1.92 3.26 -11.51; Ni -1.86 3.32 -11.51; Ti -5.04 -1.08 11.04; Ti 5.38 -0.53 11.04; Ni -3.74 -0.01 -11.77; Ni 3.80 0.06 -11.77; Si 5.71 -1.08 -10.92; Ni -1.93 -3.34 -11.77; N -7.63 1.12 9.78; Ti -6.02 1.69 10.78; Ni 1.91 -3.29 -11.97; Si -0.12 -2.12 -12.43; Si 1.75 1.15 -12.44; Si -1.77 1.22 -12.44; Si 0.05 4.24 -12.44; Si -3.80 -2.20 -12.40; Si 3.95 -2.12 -12.43; Si -5.71 0.95 -12.43"}, "run_times": ["relaxations with the learned potential PET-MAD, which propose the guest's sites, 3 runs (96 to 189 atoms): 80 to 266 s each on 16 vCPUs (AMD EPYC, Intel Xeon).", "r²SCAN relaxation, 10 runs (96 to 189 atoms): 94 to 1,212 s each on 8 vCPUs (AMD EPYC, AMD EPYC 9755, Intel Xeon).", "r²SCAN single point, with a search for lower electronic states, in the DFT code, 2 runs (96 atoms): 442 to 722 s each on 8 vCPUs (AMD EPYC, AMD EPYC 9755).", "PBEsol stresses of the perfect crystal, for its lattice, in the DFT code (3 atoms): 6 s on 16 vCPUs (AMD EPYC).", "PBEsol single point, with a search for lower electronic states, in the DFT code, 2 runs (96 atoms): 231 to 520 s each on 8 vCPUs (AMD EPYC, Intel Xeon).", "RPBE stresses of the perfect crystal, for its lattice, in the DFT code (3 atoms): 6 s on 16 vCPUs (AMD EPYC).", "RPBE single point, with a search for lower electronic states, in the DFT code, 2 runs (96 atoms): 277 to 349 s each on 8 vCPUs (AMD EPYC, Intel Xeon).", "r²SCAN single point, with a search for lower electronic states, in the DFT code, 7 runs (189 atoms): 878 to 1,278 s each on 16 vCPUs (AMD EPYC).", "PBEsol single point, with a search for lower electronic states, in the DFT code (189 atoms): 523 s on 16 vCPUs (AMD EPYC).", "PBEsol single point, with a search for lower electronic states, in the DFT code, 2 runs (189 atoms): 32 to 86 s each on one H200.", "RPBE single point, with a search for lower electronic states, in the DFT code (189 atoms): 752 s on 16 vCPUs (AMD EPYC 9755).", "RPBE single point, with a search for lower electronic states, in the DFT code, 2 runs (189 atoms): 36 to 84 s each on one H200.", "r²SCAN relaxation (189 atoms): 30 s on one H200.", "r²SCAN relaxation, 2 runs (189 atoms): 819 to 928 s each on 16 vCPUs (AMD EPYC).", "r²SCAN relaxation, 2 runs (189 atoms): 27 to 44 s each on one H100.", "r²SCAN single point, with a search for lower electronic states, in the DFT code (189 atoms): 219 s on one H200.", "r²SCAN single point, with a search for lower electronic states, in the DFT code (189 atoms): 273 s on one H100.", "r²SCAN single point, with a search for lower electronic states, in the DFT code (189 atoms): 9,294 s on 32 vCPUs (Intel Xeon).", "PBEsol single point, with a search for lower electronic states, in the DFT code, 2 runs (189 atoms): 76 to 82 s each on one H100.", "RPBE single point, with a search for lower electronic states, in the DFT code, 2 runs (189 atoms): 104 to 117 s each on one H100."]}